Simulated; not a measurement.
{"formula": "Zn(OH)2", "space_group": "P2_12_12_1", "property": "relaxed structure and formation energy", "method": {"name": "r²SCAN", "program": "dft", "known_error": "On oxides and halides in our tests, it missed measured formation enthalpies by 0.07 eV per atom and volumes by 1% on average. Its competing phases and elements may have used any of our builds. Put on one zero, their energies agreed within 0.13 meV per atom in nine of ten, but about one magnetic run in fifty ended in another state."}, "notes": ["A learned potential took the relaxation's first steps, and DFT finished it. No distortion of lower symmetry was looked for, except any that an order of spins or orbitals brings, so the crystal may be unstable against one.", "The hull is built from a list of measured and predicted phases of these elements, in the same method. Most of those were relaxed by a learned potential and then loosely by DFT, which in a few left the potential's cell as it was.", "The formation energy leaves out zero-point energy, which matters with so much hydrogen.", "A label such as O1 counts that element's sites, in the structure's order.", "The formation energy is relative to hcp Zn, O₂ molecules and H₂ molecules.", "The gap in r²SCAN is typically 20 to 30% too narrow, by our tests."], "values": {"formation_energy_eV_per_atom": -1.282, "energy_above_hull_meV_per_atom": 0, "cohesive_energy_eV_per_atom": 3.65, "band_gap_eV": 3.43, "gap_is_direct": true, "least_direct_gap_eV": 3.43, "density_g_per_cm3": 3.15, "volume_Å3_per_atom": 10.47, "magnetic_order": "none", "dimensions_of_bonding": 3, "is_polar": false, "nearest_neighbours_Å": {"O–H": 0.98, "Zn–O": 1.94}, "neighbours": {"Zn": "4 O (1 at 1.94, 2 at 1.96 and 1 at 1.97 Å) [ZnO₄ tetrahedron, angles 103 to 116°]", "O1": "1 H at 0.99 Å and 2 Zn at 1.96 Å (Zn–O–Zn 119°)", "O2": "1 H at 0.98 Å and 2 Zn at 1.94 and 1.97 Å (Zn–O–Zn 121°)", "H1": "1 O at 0.99 Å, facing 1 O at 1.75 Å (O–H···O 173°)", "H2": "1 O at 0.98 Å, facing 1 O at 1.77 Å (O–H···O 164°)"}, "shortest_distances_of_other_pairs_Å": {"Zn–Zn": 3.38}, "lowest_mixture_of_other_formulas": [{"formula": "H2O", "space_group": "Cmc2_1", "share_of_atoms": 0.6, "formation_energy_eV_per_atom": -1.045, "structure_is_from": "the Materials Project"}, {"formula": "ZnO", "space_group": "P6_3mc", "share_of_atoms": 0.4, "formation_energy_eV_per_atom": -1.636, "structure_is_from": "the Materials Project"}], "energy_above_that_mixture_meV_per_atom": -1}, "measured": ["Measured at 298 K: a = 4.909 Å, b = 5.146 Å and c = 8.488 Å (Jacobs et al., Zeitschrift für anorganische und allgemeine Chemie, 2005; COD 9012356). That crystal had deuterium in place of hydrogen. The relaxed volume is 2.4% smaller. In the measured cell, the relaxed fractional coordinates put every atom within 0.06 Å of its measured place.", "Measured: density 3.053 g/cm³ (ε).", "Measured: density 3.05 g/cm³ (ε).", "Measured: density 3.05 g/cm³ (orthorhombic, 298 K).", "Measured: formation enthalpy -153.5 kcal/mol (I, 298 K, stable form).", "Measured: formation enthalpy -644 kJ/mol, or -1.33 eV/atom (orthorhombic).", "Measured: volume 10.66 Å³/atom (120 K, diffraction).", "Measured: volume 10.65 Å³/atom (5 K, diffraction)."], "structure": {"cell": {"a": 4.834, "b": 5.075, "c": 8.533}, "sites": [["Zn", "4a", 0.0717, 0.1471, 0.1238], ["O", "4a", 0.1155, 0.6176, 0.5789], ["O", "4a", 0.1759, 0.8175, 0.2238], ["H", "4a", 0.0325, 0.1391, 0.8427], ["H", "4a", 0.2487, 0.68, 0.1537]], "relaxed_in": "r²SCAN", "before_relaxation": {"source": "a measured one, of the deuterated compound, from the Crystallography Open Database", "space_group": "P2_12_12_1", "cell": {"a": 4.909, "b": 5.146, "c": 8.488}, "sites": [["Zn", "4a", 0.071, 0.15, 0.1239], ["O", "4a", 0.1166, 0.6278, 0.5792], ["O", "4a", 0.166, 0.8178, 0.2197], ["H", "4a", 0.0266, 0.1407, 0.842], ["H", "4a", 0.2413, 0.6838, 0.1506]]}}, "notes_on_the_results": {"notes": ["Through its 4 O, Zn shares corners with 4 Zn (Zn–O–Zn 119 to 121°).", "Another structure of this formula, one built by analogy with a form of CdO₂H₂, in space group Cm, lies 18 meV per atom above the crystal.", "The relaxed crystal is itself among the listed phases, one from the Materials Project, and the Materials Project or the COD lists a sample in its space group.", "No moments survive from a start with parallel spins.", "The band gap is direct, at Γ."]}, "run_times": {"relaxation_and_ground_state": ["r²SCAN single point, 2 runs (20 atoms): 17 s (48 k-points, spin-polarised) and 17 s (180 k-points) on 4 vCPUs (AMD EPYC).", "r²SCAN relaxation (20 atoms, 48 k-points, 5 steps): 16 s on 4 vCPUs (AMD EPYC).", "r²SCAN single point with band energies (20 atoms, 48 k-points, bands at 80 k-points): 5 s on 16 vCPUs (AMD EPYC).", "r²SCAN single point with band energies (20 atoms, 48 k-points, bands at 12 k-points): 22 s on 4 vCPUs (AMD EPYC).", "Together these used 6.1 vCPU-minutes."]}}